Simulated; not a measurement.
{"material": "amorphous SiO₂/largely crystalline HfO₂ with an oxide layer of 75% La and 25% Ga", "family": "dipole layers between amorphous silica and largely crystalline hafnia", "design": {"dopant": "La", "codopant": "Ga", "share": 25}, "added_cations_1e14_per_cm2": {"Ga": 1.81, "La": 5.44}, "method": "Learned potentials made this structure. NEP89 quenched the two films, and PET-MAD relaxed them, and then, with every mass set to 25 u, melted the middle of the stack at 5000 K, held it at 3200 K for 4.5 ps, cooled it to 1400 K in 9 ps and then to 100 K, and relaxed it. r²SCAN at 500 eV (PAW, Γ point, dipole correction) then relaxed it for up to 12 steps, towards 0.12 eV/Å. Atoms tagged 0 stayed where the potentials put them, and those tagged 2 moved as one body. The undoped stacks' and crystalline oxides' values were calculated beforehand in the DFT code, with the same PAW files. A threshold shift is the vacuum step of a blank, which is the same stack with a layer of HfO₂, less this stack's.", "check_against_measurements": "This method missed its check: for six elements, differences between mean shifts were 0.32 V off, where 0.25 was allowed and predicting no change gives 0.44. That supports a large change's direction, and not its size. The other quantities are unchecked. No measured shift was compared for Ga.", "limits": "There is no silicon channel, gate metal or fixed charge, and the layer was put at the interface by hand. The potentials have no explicit long-range electrostatics. PET-MAD's energies favour large dipoles more than r²SCAN's do, so it probably exaggerates differences between layers. The slab's free faces can set its gap. The melt's height is fixed by an assumed volume for each oxide, which the added thickness mostly repeats.", "note": "This is one small glass. Its step scatters from glass to glass by 0.6 to 1.2 V, depending on the layer, so only the mean of many is a prediction. A state's shares are as the DFT code divides it among the atoms, and another division would give other shares.", "zero_of_the_shifts": "The blank only adds HfO₂ to HfO₂, which should shift nothing, yet its vacuum step lies 0.26 ± 0.05 V from that of the stack with no layer, for an unknown cause. So the zero of these shifts is unsure by about that much, and those from the blank were mostly more negative than the measured ones.", "threshold_shift_of_all_cells_V": {"mean": -0.557, "standard_error": 0.062, "cells": 128, "mean_from_the_stack_with_no_layer": -0.292}, "r2SCAN": {"vacuum_step_hafnia_less_silica_eV": -1.281, "slab_gap_eV": 3.906, "highest_filled_state_shares": {"O": 0.94, "Si": 0.01, "Hf": 0.03, "La": 0.02, "Ga": 0.0}, "lowest_empty_state_shares": {"O": 0.4, "Si": 0.0, "Hf": 0.6, "La": 0.0, "Ga": 0.0}, "threshold_shift_V": 0.514, "largest_force_left_eV_per_angstrom": 0.079, "dopants": {"Ga": {"effective_coordination_number": 4.62, "oxygen_bond_angstrom": 1.933, "share_of_its_oxygens_on_Si": 0.33, "share_of_its_oxygens_on_Hf": 0.67}, "La": {"effective_coordination_number": 5.09, "oxygen_bond_angstrom": 2.425, "share_of_its_oxygens_on_Si": 0.38, "share_of_its_oxygens_on_Hf": 0.57}}, "Si_O_Si_bridges": 43, "oxygens_on_one_Si": 10, "O_O_bonds": 0}, "structure_from_the_learned_potentials": {"cell_angstrom": [10.5, 10.5, 29.0], "elements": "O Si Si O O Si Si O O Si O O O O O O Si Si O O O O O Si O O O O O Si O O Si Si Si O O O O O Si O Si O O Si O Si O O O O O O Si Si Si O Si O Si O O O O O Si Si Si O O O O O Hf O O O O O Hf O Hf O Hf O O O O Hf O O O O O Hf O Hf Hf O Hf O O Hf Hf O O O O Hf O O Hf O O Hf Hf O Hf Hf O Hf Hf O O O Hf O O O O Hf O Hf O O Hf Hf O O O O O O O La O La La O O O La La O Ga O O O O La O Ga O", "tags": "10001001011011011111001100001111101001110010110010011001110010110010011122221221212122121122222112222121121211221221121211111121211221122211111111111111111111111111", "positions_angstrom": [[3.337, 1.463, 9.925], [0.858, 0.258, 6.403], [0.683, 7.931, 6.055], [0.767, 7.976, 7.685], [8.154, 3.815, 13.231], [5.648, 7.048, 6.31], [1.409, 3.101, 6.468], [0.591, 9.727, 14.796], [6.904, 7.275, 5.257], [3.728, 0.928, 11.449], [0.09, 9.607, 11.884], [8.52, 2.298, 7.931], [4.62, 7.82, 12.483], [6.302, 9.532, 9.312], [2.857, 6.079, 7.775], [2.684, 10.301, 11.945], [1.375, 4.447, 11.379], [6.566, 0.108, 10.493], [9.078, 7.782, 10.926], [1.804, 8.756, 10.036], [10.346, 3.455, 6.21], [1.143, 9.414, 5.521], [3.643, 2.098, 12.566], [9.359, 9.379, 10.848], [4.306, 6.373, 5.654], [8.108, 4.556, 6.709], [7.948, 8.412, 7.342], [8.141, 2.042, 5.457], [5.634, 5.516, 12.417], [7.766, 2.686, 9.32], [1.703, 5.58, 10.25], [3.978, 3.849, 14.541], [1.795, 5.71, 16.773], [8.178, 8.204, 5.721], [5.192, 6.773, 11.436], [1.36, 10.481, 7.926], [1.685, 6.778, 5.527], [5.242, 0.293, 11.397], [6.52, 7.264, 10.6], [2.394, 4.451, 12.633], [8.206, 0.493, 6.011], [6.148, 6.028, 7.458], [8.866, 4.113, 11.796], [6.993, 0.261, 7.106], [1.635, 2.466, 14.379], [1.683, 9.066, 11.66], [1.627, 2.932, 8.055], [8.802, 3.104, 6.534], [9.926, 9.654, 9.359], [5.395, 8.51, 7.039], [6.852, 3.969, 8.96], [8.753, 3.062, 10.575], [0.538, 4.673, 16.634], [9.749, 0.4, 6.525], [2.838, 5.842, 6.181], [2.513, 2.778, 9.421], [8.001, 6.712, 10.412], [8.122, 5.498, 11.461], [6.639, 9.308, 7.774], [1.596, 1.596, 5.835], [2.888, 3.168, 13.588], [2.412, 4.269, 5.895], [4.185, 6.399, 10.187], [6.796, 1.536, 9.807], [9.667, 7.594, 5.532], [8.064, 9.692, 5.016], [3.094, 5.59, 9.338], [0.899, 9.18, 8.776], [7.376, 5.182, 8.026], [8.337, 6.12, 8.942], [10.408, 4.525, 12.075], [3.559, 4.02, 9.315], [4.6, 6.539, 22.172], [4.27, 8.289, 23.983], [3.121, 10.039, 23.557], [7.079, 4.789, 23.937], [8.398, 4.675, 19.933], [9.523, 8.292, 23.98], [7.121, 10.043, 21.978], [8.665, 8.238, 19.984], [0.458, 1.289, 22.451], [0.693, 4.889, 20.281], [5.714, 4.788, 22.459], [8.434, 1.232, 20.118], [3.124, 3.039, 23.555], [1.826, 4.795, 23.933], [7.516, 1.824, 15.37], [7.127, 6.533, 21.976], [8.498, 2.776, 18.231], [7.394, 9.949, 19.871], [4.597, 3.039, 22.164], [4.596, 10.042, 22.173], [9.849, 6.543, 22.168], [1.825, 1.289, 23.923], [9.522, 4.795, 23.984], [2.077, 10.137, 19.828], [3.853, 7.004, 19.143], [8.377, 6.54, 23.56], [5.712, 1.292, 22.462], [9.52, 1.285, 23.979], [8.376, 3.04, 23.566], [0.555, 2.97, 18.481], [1.872, 3.043, 21.971], [9.898, 1.262, 18.638], [1.882, 3.125, 19.93], [7.128, 3.04, 21.979], [5.912, 1.256, 20.323], [9.848, 3.043, 22.175], [10.093, 1.268, 16.53], [7.744, 6.604, 16.293], [9.842, 10.04, 22.162], [7.081, 8.289, 23.929], [9.589, 4.513, 18.214], [1.872, 10.036, 21.97], [1.876, 6.539, 21.971], [7.164, 2.994, 19.825], [7.362, 6.511, 19.849], [4.266, 1.294, 23.983], [5.021, 8.274, 17.849], [3.124, 6.538, 23.558], [3.989, 8.192, 16.26], [4.736, 1.116, 18.507], [2.109, 6.432, 19.868], [1.154, 6.7, 18.043], [3.084, 1.537, 19.604], [3.273, 5.158, 17.201], [0.463, 4.794, 22.456], [0.693, 1.204, 20.342], [1.829, 8.291, 23.928], [5.617, 3.12, 18.389], [1.048, 8.269, 20.19], [8.376, 10.039, 23.559], [7.078, 1.294, 23.938], [10.013, 8.251, 18.38], [6.112, 8.269, 20.234], [4.269, 4.785, 23.978], [0.462, 8.293, 22.452], [5.71, 8.291, 22.459], [8.345, 6.658, 14.29], [8.823, 9.993, 18.267], [5.913, 4.887, 20.32], [8.43, 4.626, 16.506], [6.212, 10.205, 18.164], [4.197, 1.421, 16.652], [3.728, 9.728, 18.787], [9.656, 3.076, 15.161], [6.187, 5.564, 15.192], [7.992, 10.252, 16.114], [1.85, 0.5, 15.876], [1.434, 3.018, 10.618], [1.836, 7.827, 12.638], [8.828, 6.489, 18.26], [5.729, 3.228, 15.911], [3.999, 6.673, 14.405], [1.814, 6.511, 15.368], [7.11, 5.478, 13.527], [3.208, 4.59, 19.822], [6.686, 8.292, 16.494], [9.42, 8.056, 16.429], [0.875, 10.064, 18.237], [0.107, 7.689, 14.188], [7.983, 10.177, 11.218], [4.659, 5.185, 18.778], [6.146, 6.3, 18.096]]}, "structure_after_r2SCAN": {"cell_angstrom": [10.5, 10.5, 29.0], "elements": "O Si Si O O Si Si O O Si O O O O O O Si Si O O O O O Si O O O O O Si O O Si Si Si O O O O O Si O Si O O Si O Si O O O O O O Si Si Si O Si O Si O O O O O Si Si Si O O O O O Hf O O O O O Hf O Hf O Hf O O O O Hf O O O O O Hf O Hf Hf O Hf O O Hf Hf O O O O Hf O O Hf O O Hf Hf O Hf Hf O Hf Hf O O O Hf O O O O Hf O Hf O O Hf Hf O O O O O O O La O La La O O O La La O Ga O O O O La O Ga O", "tags": "10001001011011011111001100001111101001110010110010011001110010110010011122221221212122121122222112222121121211221221121211111121211221122211111111111111111111111111", "positions_angstrom": [[3.352, 1.398, 9.859], [0.858, 0.258, 6.403], [0.683, 7.931, 6.055], [0.767, 7.976, 7.685], [8.104, 3.684, 13.07], [5.648, 7.048, 6.31], [1.409, 3.101, 6.468], [0.118, 9.508, 14.614], [6.904, 7.275, 5.257], [3.751, 0.87, 11.381], [0.121, 9.638, 11.818], [8.52, 2.298, 7.931], [4.667, 7.7, 12.457], [6.346, 9.516, 9.317], [2.857, 6.079, 7.775], [2.706, 10.266, 11.931], [1.392, 4.381, 11.358], [6.593, 0.094, 10.493], [9.09, 7.771, 10.94], [1.823, 8.749, 10.009], [10.346, 3.455, 6.21], [1.143, 9.414, 5.521], [3.702, 2.07, 12.447], [9.374, 9.371, 10.827], [4.306, 6.373, 5.654], [8.108, 4.556, 6.709], [7.948, 8.412, 7.342], [8.141, 2.042, 5.457], [5.595, 5.345, 12.183], [7.765, 2.68, 9.304], [1.704, 5.528, 10.24], [3.953, 3.692, 14.48], [1.695, 5.479, 16.536], [8.178, 8.204, 5.721], [5.197, 6.706, 11.347], [1.36, 10.481, 7.926], [1.685, 6.778, 5.527], [5.26, 0.23, 11.382], [6.542, 7.227, 10.553], [2.4, 4.375, 12.615], [8.206, 0.493, 6.011], [6.148, 6.028, 7.458], [8.892, 4.064, 11.711], [6.993, 0.261, 7.106], [1.624, 2.24, 14.178], [1.687, 9.048, 11.625], [1.627, 2.932, 8.055], [8.802, 3.104, 6.534], [9.908, 9.626, 9.328], [5.395, 8.51, 7.039], [6.852, 3.969, 8.96], [8.835, 3.03, 10.485], [0.456, 4.434, 16.407], [9.749, 0.4, 6.525], [2.838, 5.842, 6.181], [2.534, 2.735, 9.399], [8.029, 6.703, 10.375], [8.172, 5.454, 11.374], [6.639, 9.308, 7.774], [1.596, 1.596, 5.835], [2.882, 3.031, 13.507], [2.412, 4.269, 5.895], [4.176, 6.425, 10.097], [6.808, 1.532, 9.823], [9.667, 7.594, 5.532], [8.064, 9.692, 5.016], [3.088, 5.558, 9.317], [0.899, 9.18, 8.776], [7.376, 5.182, 8.026], [8.367, 6.129, 8.9], [10.423, 4.47, 12.067], [3.569, 3.99, 9.312], [4.496, 6.241, 21.864], [4.166, 7.99, 23.675], [3.018, 9.741, 23.25], [6.975, 4.491, 23.629], [8.276, 4.366, 19.666], [9.419, 7.994, 23.673], [7.018, 9.744, 21.67], [8.561, 7.972, 19.717], [0.354, 0.991, 22.143], [0.581, 4.61, 19.958], [5.61, 4.49, 22.151], [8.333, 0.93, 19.833], [3.02, 2.74, 23.247], [1.723, 4.496, 23.626], [7.589, 1.508, 15.04], [7.024, 6.235, 21.668], [8.404, 2.479, 17.948], [7.292, 9.668, 19.554], [4.494, 2.741, 21.856], [4.492, 9.744, 21.865], [9.745, 6.244, 21.86], [1.721, 0.991, 23.616], [9.418, 4.496, 23.676], [1.981, 9.853, 19.521], [3.776, 6.744, 18.909], [8.274, 6.241, 23.253], [5.609, 0.993, 22.154], [9.416, 0.987, 23.671], [8.272, 2.742, 23.258], [0.446, 2.683, 18.206], [1.768, 2.745, 21.663], [9.792, 0.97, 18.353], [1.785, 2.834, 19.629], [7.024, 2.741, 21.671], [5.794, 0.978, 20.03], [9.744, 2.745, 21.867], [10.098, 1.031, 16.275], [7.669, 6.342, 16.096], [9.738, 9.741, 21.854], [6.977, 7.991, 23.621], [9.497, 4.213, 17.985], [1.768, 9.738, 21.662], [1.773, 6.24, 21.663], [7.055, 2.683, 19.522], [7.271, 6.224, 19.568], [4.163, 0.995, 23.675], [4.979, 8.036, 17.606], [3.02, 6.24, 23.251], [3.903, 7.946, 16.04], [4.629, 0.832, 18.183], [2.021, 6.15, 19.578], [1.084, 6.484, 17.774], [2.954, 1.253, 19.24], [3.174, 4.961, 16.968], [0.359, 4.495, 22.148], [0.588, 0.906, 20.041], [1.725, 7.993, 23.62], [5.556, 2.784, 18.056], [0.924, 7.985, 19.906], [8.272, 9.74, 23.252], [6.974, 0.995, 23.63], [9.928, 7.969, 18.145], [6.011, 7.975, 19.926], [4.165, 4.487, 23.67], [0.358, 7.994, 22.145], [5.606, 7.992, 22.151], [8.24, 6.502, 14.066], [8.738, 9.702, 17.934], [5.793, 4.587, 20.006], [8.354, 4.34, 16.248], [6.081, 9.919, 17.918], [4.093, 1.102, 16.325], [3.632, 9.443, 18.52], [9.625, 2.828, 14.921], [6.134, 5.301, 14.994], [8.252, 9.891, 15.597], [1.739, 0.163, 15.575], [1.457, 2.952, 10.605], [1.829, 7.791, 12.574], [8.753, 6.194, 18.042], [5.796, 2.883, 15.644], [3.953, 6.396, 14.277], [1.718, 6.271, 15.126], [7.02, 5.306, 13.339], [3.102, 4.302, 19.538], [6.683, 8.052, 16.286], [9.413, 7.66, 16.187], [0.801, 9.763, 17.924], [-0.003, 7.36, 13.966], [8.003, 10.167, 11.23], [4.539, 4.962, 18.503], [6.062, 6.027, 17.816]]}, "run_times": ["melt and quench of 2 cells with the learned potential PET-MAD, 64 runs (164 atoms): 2,234 to 7,259 s each on 4 vCPUs (AMD EPYC, Intel Xeon).", "r²SCAN relaxation, 128 runs (164 atoms): 120 to 1,363 s each on 16 vCPUs (AMD EPYC, Intel Xeon).", "HSE06 single point, 4 runs (164 atoms): 431 to 812 s each on 16 vCPUs (AMD EPYC, Intel Xeon)."]}